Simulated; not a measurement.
{"formula": "Ca3MoN4", "space_group": "Pnma", "property": "Bader charges", "method": {"name": "r²SCAN, with Bader's analysis of the density", "program": "our DFT code", "known_error": "In our tests on over 100 crystals, our DFT code's and VASP's mean charges of an element differed by 0.01 e in the median, and by about 0.3 e at most, in perchlorates, where our DFT code's match a calculation with all the electrons."}, "notes": ["Sites are numbered by element in the order of the structure's list, and are given only where an element's atoms differ by 0.05 e or more.", "A Bader charge is not an oxidation state: in a salt it's usually smaller, and in an alloy it also counts how the atoms share the space.", "Our own script averages the atoms' charges, and gives any maximum of the density on a bond between two like atoms of a non-metal or metalloid to those atoms.", "The remaining notes are on the crystal's structure and ground state.", "The gap in r²SCAN is typically 20 to 30% too narrow, by our tests."], "caution": "The crystal's structure or ground state is in some doubt; see the notes after the results.", "values": {"mean_charges_e": {"Ca": 1.47, "Mo": 2.12, "N": -1.63}, "charges_of_unlike_sites_e": {"N1": -1.71, "N2": -1.63, "N3": -1.6}, "mean_basin_volumes_Å3": {"Ca": 12.2, "Mo": 11.7, "N": 16.6}}, "structure": {"cell": {"a": 6.286, "b": 7.887, "c": 9.272}, "sites": [["Ca", "4c", 0.1736, 0.25, -0.0681], ["Ca", "8d", 0.1374, 0.4774, 0.2062], ["Mo", "4c", 0.1485, 0.25, 0.4843], ["N", "4c", 0.0663, 0.25, 0.6828], ["N", "4c", 0.4124, 0.25, 0.1383], ["N", "8d", 0.1896, 0.5613, 0.9417]], "relaxed_in": "r²SCAN", "starting_structure": "a guess, made by putting other elements into a known structure and scaling its cell"}, "ground_state": {"method": "r²SCAN", "program": "our DFT code", "energy_above_hull_meV_per_atom": 68, "magnetic_order": "none"}, "notes_on_the_results": {"notes": ["The remaining notes are on the crystal's structure and ground state.", "The crystal's relaxation moved far from the starting structure.", "The crystal lies 68 meV per atom above another structure of this formula, one from OQMD in space group Pmn2_1."]}, "run_times": {"this_property": ["Our DFT code, r²SCAN single point with Bader charges (32 atoms, 80 k-points): 11 s on 16 vCPUs (AMD EPYC)."]}}